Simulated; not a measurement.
{"formula": "Ag2NiInF7", "space_group": "Imma", "property": "phonon spectrum", "method": {"name": "harmonic phonons by finite displacements in r²SCAN+U", "program": "Our DFT code for the forces and phonopy 4.13 for the interpolation, with our own scripts for the force constants and sums", "known_error": "In our tests of r²SCAN, 11 of 136 crystals with a measured structure had an imaginary mode, and in 7 crystals whose lowest mode was at 20i to 73i cm⁻¹, VASP's lay within 9 cm⁻¹ of it."}, "notes": ["The force constants are from frozen waves at 5 distinct wavevectors, on a superlattice that is at least 15 Å across.", "The LO–TO splitting is from Born charges and ε∞ found by perturbation theory in our DFT code with PBEsol+U, on the crystal as relaxed in PBEsol+U, with a U of 6.2 eV on Ni, so the longitudinal modes and the highest frequency are less sure than the rest.", "The zone's boundary is listed only where a wave doubles the cell.", "The dispersion's lines are in the reciprocal axes of the conventional cell, and run from Γ up to the wave that doubles the primitive cell. A point with * is interpolated, which is least sure for the lowest branches, and can make a real mode imaginary. At ζ = 0 the longitudinal modes have their shift for that direction.", "A negative frequency is an imaginary one.", "Wavevectors q are in the reciprocal axes of the conventional cell. After ≡ comes the shortest equivalent one.", "The remaining notes are on the crystal's structure and ground state.", "In our tests on five chlorides and bromides, the gap in r²SCAN with a U was up to 1.5 eV too narrow. We have tested no fluoride, whose gap may be several eV too narrow.", "r²SCAN+U can choose the wrong magnetic order, or give one to a crystal that really has none."], "caution": "Some of these results are doubtful; see the notes after them.", "values": {"has_imaginary_modes": true, "most_imaginary_frequency_cm-1": -44, "most_imaginary_at": "q = (0, 0, 1) ≡ (0, 1, 0)", "highest_frequency_cm-1": 566, "optical_frequencies_at_gamma_cm-1": [-12, -6, 14, 25, 38, 51, 54, 58, 62, 62, 65, 86, 91, 100, 101, 106, 119, 120, 123, 141, 142, 143, 150, 152, 154, 161, 171, 172, 179, 181, 185, 194, 202, 203, 206, 218, 229, 237, 240, 266, 266, 267, 288, 290, 298, 302, 326, 331, 347, 368, 391, 399, 408, 412, 420, 477, 483, 483, 500, 516, 517, 537, 541], "frequencies_at_zone_boundary_cm-1": {"q = (0, 0, 1) ≡ (0, 1, 0)": [-44, -2, -2, 22, 23, 42, 49, 58, 58, 59, 61, 71, 80, 84, 95, 97, 104, 105, 107, 112, 124, 125, 126, 133, 137, 142, 154, 159, 163, 168, 175, 181, 184, 207, 210, 210, 227, 227, 230, 234, 241, 243, 257, 268, 268, 288, 289, 294, 294, 296, 308, 353, 374, 394, 409, 428, 431, 433, 440, 463, 486, 499, 534, 537, 538, 564], "q = (0, 1/2, 1/2)": [-28, 6, 23, 23, 32, 35, 44, 46, 48, 48, 64, 78, 84, 86, 88, 91, 94, 95, 109, 110, 118, 132, 132, 137, 140, 144, 155, 158, 166, 170, 178, 182, 190, 195, 200, 202, 205, 228, 228, 230, 241, 246, 250, 274, 277, 278, 280, 294, 298, 312, 334, 360, 374, 378, 402, 426, 432, 433, 462, 482, 488, 497, 512, 537, 541, 553], "q = (1/2, 0, 1/2)": [-23, -6, 12, 24, 32, 36, 41, 45, 58, 71, 75, 75, 78, 83, 84, 96, 96, 97, 110, 113, 114, 122, 129, 135, 142, 143, 152, 158, 160, 169, 175, 194, 203, 203, 207, 212, 219, 224, 225, 226, 241, 251, 252, 260, 267, 273, 283, 285, 289, 322, 328, 350, 366, 381, 414, 421, 434, 442, 455, 467, 496, 503, 508, 526, 554, 563], "q = (1/2, 1/2, 0)": [-6, -6, 26, 26, 42, 42, 45, 45, 64, 64, 71, 71, 77, 77, 81, 81, 96, 96, 106, 106, 128, 128, 136, 136, 143, 143, 153, 153, 169, 169, 175, 175, 195, 195, 217, 217, 224, 224, 228, 228, 242, 242, 262, 262, 279, 279, 282, 282, 297, 297, 336, 336, 382, 382, 418, 418, 432, 432, 458, 458, 497, 497, 526, 526, 557, 557]}, "dispersion_cm-1": {"(ζ, 0, 0)": {"ζ = 0": [-12, -6, 0, 0, 0, 14, 25, 38, 51, 54, 59, 62, 62, 65, 86, 91, 101, 104, 107, 119, 120, 123, 141, 142, 143, 150, 152, 154, 161, 171, 172, 179, 181, 185, 202, 203, 206, 216, 229, 237, 237, 240, 266, 266, 267, 288, 290, 298, 302, 326, 347, 350, 368, 391, 399, 408, 412, 420, 477, 483, 500, 514, 516, 537, 538, 541], "ζ = 1/2*": [-26, -8, 12, 16, 33, 45, 48, 51, 58, 62, 72, 74, 83, 84, 85, 86, 93, 94, 100, 112, 113, 120, 132, 134, 148, 150, 151, 159, 163, 168, 176, 180, 195, 195, 213, 216, 219, 225, 233, 236, 237, 245, 258, 265, 275, 276, 285, 288, 289, 313, 318, 345, 374, 392, 410, 420, 422, 442, 461, 470, 477, 494, 526, 534, 550, 564], "ζ = 1": [-44, -2, -2, 22, 23, 42, 49, 58, 58, 59, 61, 71, 80, 84, 95, 97, 104, 105, 107, 112, 124, 125, 126, 133, 137, 142, 154, 159, 163, 168, 175, 181, 184, 207, 210, 210, 227, 227, 230, 234, 241, 243, 257, 268, 268, 288, 289, 294, 294, 296, 308, 353, 374, 394, 409, 428, 431, 433, 440, 463, 486, 499, 534, 537, 538, 564]}, "(0, ζ, 0)": {"ζ = 0": [-12, -7, 0, 0, 0, 25, 26, 38, 51, 54, 58, 62, 62, 70, 86, 91, 100, 101, 106, 119, 120, 125, 141, 142, 150, 152, 154, 160, 161, 171, 172, 179, 181, 185, 194, 202, 203, 206, 218, 236, 237, 266, 266, 267, 273, 288, 290, 298, 315, 326, 331, 347, 368, 391, 399, 408, 413, 420, 483, 483, 500, 516, 517, 522, 537, 541], "ζ = 1/2*": [-23, -6, 20, 24, 28, 34, 46, 48, 52, 57, 61, 62, 67, 73, 90, 92, 94, 110, 110, 112, 122, 134, 136, 137, 139, 144, 153, 158, 160, 171, 171, 171, 191, 192, 203, 208, 213, 226, 232, 234, 236, 250, 257, 262, 275, 285, 290, 296, 313, 314, 316, 348, 381, 381, 409, 416, 420, 422, 472, 473, 484, 510, 526, 529, 540, 554], "ζ = 1": [-44, -2, -2, 22, 23, 42, 49, 58, 58, 59, 61, 71, 80, 84, 95, 97, 104, 105, 107, 112, 124, 125, 126, 133, 137, 142, 154, 159, 163, 168, 175, 181, 184, 207, 210, 210, 227, 227, 230, 234, 241, 243, 257, 268, 268, 288, 289, 294, 294, 296, 308, 353, 374, 394, 409, 428, 431, 433, 440, 463, 486, 499, 534, 537, 538, 564]}, "(0, 0, ζ)": {"ζ = 0": [-7, 0, 0, 0, 13, 14, 25, 49, 51, 54, 58, 62, 63, 65, 86, 95, 100, 101, 106, 119, 123, 136, 142, 143, 145, 150, 152, 154, 161, 171, 172, 179, 185, 190, 194, 202, 203, 206, 218, 229, 240, 240, 266, 267, 268, 288, 290, 302, 303, 326, 331, 367, 368, 391, 399, 408, 412, 452, 477, 483, 500, 503, 516, 517, 537, 541], "ζ = 1/2*": [-27, 9, 17, 25, 30, 38, 38, 40, 53, 59, 60, 75, 76, 86, 89, 94, 100, 104, 108, 109, 122, 124, 126, 133, 143, 145, 157, 160, 166, 167, 176, 179, 192, 203, 205, 208, 213, 214, 230, 234, 234, 243, 251, 255, 266, 279, 294, 303, 307, 310, 327, 361, 366, 388, 409, 415, 419, 446, 469, 470, 494, 502, 513, 528, 542, 554], "ζ = 1": [-44, -2, -2, 22, 23, 42, 49, 58, 58, 59, 61, 71, 80, 84, 95, 97, 104, 105, 107, 112, 124, 125, 126, 133, 137, 142, 154, 159, 163, 168, 175, 181, 184, 207, 210, 210, 227, 227, 230, 234, 241, 243, 257, 268, 268, 288, 289, 294, 294, 296, 308, 353, 374, 394, 409, 428, 431, 433, 440, 463, 486, 499, 534, 537, 538, 564]}}, "density_of_states": {"bin_width_cm-1": 40, "percent_of_modes": [6, 11, 11, 11, 9, 11, 7, 7, 3, 3, 6, 3, 4, 5, 1], "percent_imaginary": 2.5}, "mean_frequency_cm-1": null, "zero_point_energy_meV_per_atom": null, "vibrational_entropy_J_per_K_mol_atoms": null, "isochoric_heat_capacity_J_per_K_mol_atoms": null}, "structure": {"cell": {"a": 7.505, "b": 10.6, "c": 7.796}, "sites": [["Ag", "4a", 0, 0, 0], ["Ag", "4c", 0.25, 0.25, 0.25], ["Ni", "4d", 0.25, 0.25, 0.75], ["In", "4b", 0, 0, 0.5], ["F", "4e", 0, 0.25, 0.8262], ["F", "8h", 0, 0.1007, 0.2687], ["F", "16j", 0.2072, 0.1189, 0.5683]], "relaxed_in": "r²SCAN+U (U = 2.4 eV on Ni)", "starting_structure": "a calculated one from the Materials Project"}, "ground_state": {"method": "r²SCAN+U", "program": "our DFT code", "energy_above_hull_meV_per_atom": 12, "magnetic_order": "antiferromagnetic"}, "notes_on_the_results": {"notes": ["There are imaginary modes at 5 of the 5 wavevectors that were calculated. The lowest calculated mode is 44i cm⁻¹ at the zone-boundary point q = (0, 0, 1) ≡ (0, 1, 0). It has 60% of its kinetic energy on Ag and 32% on F, and moves the atoms mostly along b. F moves furthest. So the crystal would distort at 0 K, unless zero-point motion prevents it. Heat can make such a structure stable, which harmonic phonons can't show.", "The optical frequencies at Γ are without the shift of the longitudinal modes, which takes none above the highest.", "The sums over the modes don't count as values, since they need every mode to be real. With every imaginary mode, which is 2.5% of all, taken as a real one of the same size, the sums over the zone give a mean frequency of 222 cm⁻¹, a zero-point energy of 41.4 meV per atom, and at 298 K an entropy of 33.2 and a heat capacity of 22.0 J/(K·mol of atoms).", "The forces are those of its calculated antiferromagnetic order at 0 K."]}, "run_times": {"this_property": ["Our DFT code, r²SCAN+U single point, 93 runs (spin-polarised): from 17 s (22 atoms, 4×4×4 k-mesh) to 1.8 min (44 atoms, 32 k-points) on 16 vCPUs, summing to 95 min.", "Our DFT code, PBEsol+U single point (22 atoms, 3×3×3 k-mesh, spin-polarised): 20 s on 4 vCPUs (AMD EPYC).", "Our DFT code, PBEsol+U single point (22 atoms, 5×5×5 k-mesh, spin-polarised): 18 s on 16 vCPUs (AMD EPYC).", "Our DFT code, PBEsol+U relaxation (22 atoms, 3×3×3 k-mesh, spin-polarised, 5 steps): 16 s on 16 vCPUs (AMD EPYC).", "Our DFT code, PBEsol+U single point with band energies, 2 runs (22 atoms, 5×5×5 k-mesh, spin-polarised): 19 s (bands at 15 k-points) and 28 s (bands at 78 k-points) on 16 vCPUs.", "Our DFT code, PBEsol+U DFPT permittivity and Born charges with their ground state (22 atoms, 72 k-points, further k-points of its own for the field's response, spin-polarised): 2.9 min on 16 vCPUs (AMD EPYC).", "phonopy, phonon spectrum and thermal properties from given force constants (22 atoms): 7 s on 4 vCPUs (AMD EPYC).", "phonopy, phonon density of states from given force constants (22 atoms): 4 s on 4 vCPUs (AMD EPYC).", "phonopy, phonon dispersion from given force constants (22 atoms): 2 s on 4 vCPUs (AMD EPYC).", "Together these used 27 vCPU-hours."]}}